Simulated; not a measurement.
{"formula": "GaCrTeO6", "space_group": "P4_2nm", "property": "electric field gradients and quadrupole couplings", "method": {"name": "r²SCAN+U (U = 1 eV on Cr)", "program": "dft", "known_error": "In our tests on 74 crystals, none a known magnet or with a U, 83 quadrupole couplings lay typically 10% from the measured ones, but small ones can be far off, and in four salts with nearly degenerate d orbitals Fe's Mössbauer splittings were mostly 1.6 to 3 times too large."}, "notes": ["The gradients are for atoms at rest. Vzz is the tensor's principal value of largest size. A coupling is the size of eQVzz/h, for the isotope's tabulated quadrupole moment Q (Stone, IAEA, INDC(NDS)-0833, 2021). A site's number counts its element's sites in the structure's order.", "Spin–orbit coupling is left out, which can move the gradients at and beside Te. In our tests it moved some heavy elements' by next to nothing, and Bi's in Bi₂Se₃ by over half.", "The gradients are those of the magnetic state, whose order, uneven filling of the orbitals or slight distortion can give a site a gradient or an asymmetry that the structure's symmetry forbids. Where it makes a site's atoms differ, the largest is given. An NQR line leaves out the hyperfine field of that order, which would split it.", "The remaining notes are on the crystal's structure and ground state.", "In our tests on oxides, the gap in r²SCAN with a U missed measured ones by 0.5 eV on average, and was about as often too wide as too narrow.", "r²SCAN+U can choose the wrong magnetic order, or give one to a crystal that really has none."], "caution": "Some of these results are doubtful; see the notes after them.", "values": {"sites": {"Ga": {"Vzz_1e21_V_per_m2": -1.85, "asymmetry": 0.68, "Vzz_axis": "along c", "isotope": "69Ga", "quadrupole_coupling_size_MHz": 7.64, "highest_NQR_line_MHz": 4.11}, "Cr": {"Vzz_1e21_V_per_m2": 1.21, "asymmetry": 0.24, "isotope": "53Cr", "quadrupole_coupling_size_MHz": 4.4, "highest_NQR_line_MHz": 2.22}, "Te": {"Vzz_1e21_V_per_m2": -3.43, "asymmetry": 0.65}, "O1": {"Vzz_1e21_V_per_m2": -11.8, "asymmetry": 0.91, "isotope": "17O", "quadrupole_coupling_size_MHz": 7.31, "highest_NQR_line_MHz": 1.96}, "O2": {"Vzz_1e21_V_per_m2": -11.9, "asymmetry": 0.92, "isotope": "17O", "quadrupole_coupling_size_MHz": 7.34, "highest_NQR_line_MHz": 1.97}, "O3": {"Vzz_1e21_V_per_m2": 11.7, "asymmetry": 0.93, "isotope": "17O", "quadrupole_coupling_size_MHz": 7.23, "highest_NQR_line_MHz": 1.93}}}, "structure": {"cell": {"a": 4.556, "c": 9.022}, "sites": [["Ga", "2a", 0, 0, 0], ["Cr", "2a", 0, 0, 0.331], ["Te", "2a", 0, 0, 0.6658], ["O", "4c", 0.1925, 0.1925, 0.829], ["O", "4c", 0.1932, 0.1932, 0.5026], ["O", "4c", 0.1992, 0.1992, 0.1644]], "relaxed_in": "r²SCAN+U (U = 1 eV on Cr)", "starting_structure": "a calculated one from the Alexandria database"}, "ground_state": {"method": "r²SCAN+U", "program": "dft", "energy_above_hull_meV_per_atom": 0, "magnetic_order": "antiferromagnetic"}, "notes_on_the_results": {"notes": ["By Löwdin's projections, Ga's p orbital along the axis of Vzz holds 0.44 electrons, and the two across it 0.43 each on average. These counts move charge from anions to cations, so they compare only between sites with like neighbours, and to about 0.03 electron. In our tests an imbalance of under 0.2 electron followed the gradient poorly.", "Where the asymmetry is near 1, Vzz's sign and axis say little."]}, "run_times": {"this_property": ["r²SCAN+U single point with electric field gradients (36 atoms, 96 k-points, spin-polarised): 56 s on 16 vCPUs (AMD EPYC).", "r²SCAN+U single point (36 atoms, 96 k-points, spin-polarised): 65 s on 16 vCPUs (AMD EPYC).", "Together these used 32 vCPU-minutes."]}}